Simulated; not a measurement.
{"formula": "Li4PaSe4", "space_group": "C2/m", "property": "refractive index and optical absorption", "method": {"name": "r²SCAN by independent particles, moved to HSE06's gap, without excitons, local fields, phonons or spin–orbit coupling", "program": "dft", "known_error": "We have no test on magnets, and in our tests on 54 other crystals with direct gaps over 1.2 eV, it missed the refractive index measured below the gap by 3% on average."}, "notes": ["Spin–orbit coupling, which is left out, splits a partly filled f shell, and may change the gap and this spectrum markedly.", "The onsets share the error of HSE06's gap. We have no test on such magnets, and in our tests on four magnetic dioxides of actinides HSE06 missed the measured gap by 0.3 eV on average.", "The remaining notes are on the crystal's structure and ground state.", "Few compounds of Pa have been made, so a missing competing phase is likelier than usual.", "A partly filled 5f shell has several states in r²SCAN, and a calculation can end in one that is up to 0.1 eV per atom above the lowest, with another gap and another ranking of the magnetic orders. An order of the 5f electrons can distort a crystal far more here than it really does: in our tests it strained a cubic one by 3.5%.", "r²SCAN puts the filled 5f levels of protactinium too high and the empty ones too low, so the real gap may be much wider than r²SCAN's.", "With spin–orbit coupling a gap in r²SCAN is usually too narrow, so it needn't be nearer the real one than the gap without.", "r²SCAN can choose the wrong magnetic order, or give one to a crystal that really has none."], "caution": "Some of these results are doubtful; see the notes after them.", "structure": {"cell": {"a": 19.572, "b": 4.225, "c": 6.893, "beta": 125.46}, "sites": [["Li", "4i", 0.0925, -0.5, 0.5427], ["Li", "4i", 0.3112, 0, 0.6908], ["Pa", "2a", 0, 0, 0], ["Se", "4i", 0.1523, 0, 0.4665], ["Se", "4i", 0.4364, 0, 0.1382]], "relaxed_in": "r²SCAN", "starting_structure": "a calculated one from the Alexandria database"}, "values": {"refractive_index_at_long_wavelengths": 2.01, "electronic_permittivity": 4.04, "refractive_index_at_589_nm": 2.08, "refractive_index_at_589_nm_by_polarisation": {"at 27° from a": 2.0, "at 62° from c": 2.1, "along b": 2.12}, "birefringence_at_long_wavelengths": 0.101, "birefringence_at_589_nm": 0.121, "abbe_number": null, "onset_of_direct_absorption_at_1_per_μm_eV": 2.93, "onset_above_band_gap_eV": 0.36, "onset_of_direct_absorption_at_10_per_μm_eV": 4.95, "direct_absorption_at_589_nm_per_μm": 0, "efficiency_of_an_ideal_solar_cell_0.5_μm_thick_by_direct_absorption_percent": 3.4}, "ground_state": {"method": "r²SCAN", "program": "dft", "energy_above_hull_meV_per_atom": 8, "magnetic_order": "antiferromagnetic"}, "notes_on_the_results": {"notes": ["Every transition is moved up by 1.70 eV, which makes the least direct gap 2.59 eV, as in HSE06. The band gap in HSE06 is 2.57 eV, and without phonons nothing is absorbed between the two.", "The transition across r²SCAN's least direct gap is forbidden or nearly so: its Kane energy 2|p|²/m is under 0.01 eV. No transition at that point up to 3.0 eV higher has a mean Kane energy of 1 eV.", "Direct absorption that is under 1 per μm, but can still matter in a thick piece, begins at the least direct gap of 2.59 eV.", "Some polarisation reaches 1 per μm at 2.93 eV, and each has done so by 3.22 eV. But they don't all reach it at once until 4.66 eV.", "Up to 10 eV, the mean ε₂, smoothed by 0.1 eV, has peaks of 0.43 at 3.7 eV, 6.4 at 6.7 eV and 7.6 at 9.0 eV.", "The mean index rises by 0.0555 from 656 to 486 nm, for an Abbe number of 19.4, which doesn't count, since the crystal absorbs at or near those wavelengths.", "Sunlight (AM1.5G) offers 5.4 mA/cm² above the band gap of 2.57 eV, of which a film 500 nm thick on a mirror, with no reflection at its front, absorbs 1.7. With only the radiative loss of a perfect absorber with that gap, a film's efficiency would be 3.4%. That is as uncertain as the absorption near the edge.", "The shift exceeds the gap that it corrects, so the strength of the absorption near the edge is uncertain. Where that absorption is strong, the index is uncertain too, even at long wavelengths. In a magnet one shift for all transitions is crude, and those within an ion's own shell, which colour many such crystals, are missing. With Pa, spin–orbit coupling could lower the edge by anything from almost nothing to about 1.2 eV, and no value from this spectrum is corrected for that. If p, d or f levels of Pa form a band edge, spin–orbit coupling mixes them, which can brighten a weak or forbidden transition, though not one that parity forbids, and can shrink the spread between polarisations. r²SCAN misplaces the f levels of Pa, so the transitions from or to them are unreliable.", "The remaining notes are on the crystal's structure and ground state.", "The crystal's relaxation moved far from the starting structure.", "The ground state's moments on protactinium are the spins alone, without the orbital moments that spin–orbit coupling brings. The real moments on protactinium, and their order, may be quite different, or they may vanish."]}, "run_times": {"this_property": ["HSE06 single point with band energies, 2 runs (18 atoms, 18 k-points, bands at 8 k-points, spin-polarised): 5.7 to 6.7 min each on 16 vCPUs (AMD EPYC).", "PBEsol+U single point, 2 runs (18 atoms, 8 k-points, spin-polarised): 18 to 82 s each on 4 vCPUs (Intel Xeon).", "PBEsol+U single point (18 atoms, 8 k-points, spin-polarised): 1.7 min on 16 vCPUs (Intel Xeon).", "PBEsol+U search for the lowest filling of the orbitals (18 atoms, 8 k-points, spin-polarised, light settings): 4.4 min on 4 vCPUs (Intel Xeon).", "r²SCAN single point with independent-particle optics, 2 runs (18 atoms, 100 k-points, spin-polarised): 27 s (1 k-point for the optics, 52 empty bands) and 38 min (108 empty bands, k·p interpolation between the k-points) on 16 vCPUs.", "Together these used 14 vCPU-hours."]}}